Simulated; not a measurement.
{"formula": "Rb3K3SrI8", "space_group": "R-3m", "property": "effective masses", "method": {"name": "r²SCAN+rVV10 without spin–orbit coupling or phonons, as the bare bands' conductivity masses, averaged over each edge's carriers at 300 K", "program": "The DFT code and BoltzTraP2 26.3.1", "known_error": "We have no test on bands as narrow as its holes', whose masses depend strongly on the functional, and whose real carriers often hop as small polarons, while in our tests the electrons' masses of 12 semiconductors were 8% off HSE06's."}, "notes": ["A carrier's mass is the harmonic mean over directions.", "The distance to the next band is the least at one k-point, among the states within 0.1 eV of the edge.", "Spin–orbit coupling on its heavy atoms can change the masses markedly.", "Spin–orbit coupling splits a degenerate valence top, and can make the holes' density-of-states mass lighter.", "The remaining notes are on the crystal's structure and ground state.", "The gap of a halide in r²SCAN+rVV10 is typically 25 to 35% too narrow, by our tests.", "With spin–orbit coupling a gap in r²SCAN+rVV10 is usually too narrow, so it needn't be nearer the real one than the gap without."], "values": {"electron_mass_mₑ": 0.36, "electron_masses_by_direction_mₑ": {"in the ab plane": 0.36, "along c": 0.35}, "electron_density_of_states_mass_mₑ": 0.35, "effective_density_of_conduction_states_at_300_K_per_cm3": 5.2e+18, "conduction_bottom_at": "Γ", "distance_to_the_next_conduction_band_eV": 0.42, "hole_mass_mₑ": 3.3, "hole_masses_by_direction_mₑ": {"in the ab plane": 3.0, "along c": 4.1}, "hole_density_of_states_mass_mₑ": 4.7, "effective_density_of_valence_states_at_300_K_per_cm3": 2.5e+20, "valence_top_at": "Γ", "distance_to_the_next_valence_band_eV": 0.0}, "structure": {"cell": {"a": 9.978, "c": 25.168}, "sites": [["Rb", "9d", 0.5, 0, 0.5], ["K", "9e", 0.5, 0, 0], ["Sr", "3a", 0, 0, 0], ["I", "6c", 0, 0, 0.2542], ["I", "18h", 0.1568, 0.8432, 0.0746]], "relaxed_in": "r²SCAN+rVV10", "starting_structure": "a calculated one from the Alexandria database"}, "ground_state": {"method": "r²SCAN+rVV10", "program": "dft", "energy_above_hull_meV_per_atom": 13, "magnetic_order": "none"}, "notes_on_the_results": {"notes": ["Two bands meet at the valence top, to within 5 meV."]}, "run_times": {"this_property": ["r²SCAN+rVV10 single point with band energies, 5 runs (15 atoms, 16 k-points): from 9 s (bands at 16 k-points) to 1.9 min (bands at 320 k-points) on 16 vCPUs, summing to 4.2 min.", "BoltzTraP2, band interpolation and Boltzmann transport (15 atoms, 17 bands, 146 irreducible k-points): 6 s on 4 vCPUs (AMD EPYC).", "Together these used 68 vCPU-minutes."]}}